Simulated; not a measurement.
{"formula": "NiPd2Cu2", "space_group": "C2/m", "property": "electric field gradients and quadrupole couplings", "method": {"name": "r²SCAN", "program": "our DFT code", "known_error": "In our tests on 74 crystals, none a known magnet or with a U, 83 quadrupole couplings lay typically 10% from the measured ones, but small ones can be far off, and in four salts with nearly degenerate d orbitals Fe's Mössbauer splittings were mostly 1.6 to 3 times too large."}, "notes": ["The gradients are for atoms at rest. Vzz is the tensor's principal value of largest size. A coupling is the size of eQVzz/h, for the isotope's tabulated quadrupole moment Q (Stone, IAEA, INDC(NDS)-0833, 2021).", "The gradient at Pd is what is left of large parts that cancel. In our repeats of gradients over 0.3 × 10²¹ V/m² that passed our other checks, our DFT code's and VASP's sizes differed by over a quarter at 3 of 36 sites of Pd and 12 of 55 of Pt.", "The gradient at Ni is less sure than the known error says. In our repeats of gradients over 0.3 × 10²¹ V/m² that passed our other checks, our DFT code's and VASP's sizes differed by over a quarter at 17 of 48 sites of Ni and 12 of 44 of Ir, against 4% of all others.", "The gradients are those of the magnetic state, whose order, uneven filling of the orbitals or slight distortion can give a site a gradient or an asymmetry that the structure's symmetry forbids. Where it makes a site's atoms differ, the largest is given. An NQR line leaves out the hyperfine field of that order, which would split it.", "The remaining notes are on the crystal's structure and ground state.", "r²SCAN can give a metal moments that are too large, or that the real one lacks, and can choose the wrong order."], "caution": "Some of these results are doubtful; see the notes after them.", "structure": {"cell": {"a": 8.193, "b": 3.719, "c": 5.786, "beta": 133.4}, "sites": [["Ni", "2a", 0, 0, 0], ["Pd", "4i", 0.4055, 0, 0.1986], ["Cu", "4i", 0.1986, 0, 0.5932]], "relaxed_in": "r²SCAN", "starting_structure": "a calculated one from the Alexandria database"}, "values": {"sites": {"Ni": {"Vzz_1e21_V_per_m2": -3.31, "asymmetry": 0.26, "isotope": "61Ni", "quadrupole_coupling_size_MHz": 13.0, "highest_NQR_line_MHz": 6.55}, "Pd": {"Vzz_1e21_V_per_m2": -2.75, "asymmetry": 0.24, "isotope": "105Pd", "quadrupole_coupling_size_MHz": 43.9, "highest_NQR_line_MHz": 13.0}, "Cu": {"Vzz_1e21_V_per_m2": 0.57, "asymmetry": 0.63, "Vzz_axis": "along its bonds to Ni and Pd", "isotope": "63Cu", "quadrupole_coupling_size_MHz": 3.06, "highest_NQR_line_MHz": 1.63}}}, "ground_state": {"method": "r²SCAN", "program": "our DFT code", "energy_above_hull_meV_per_atom": 67, "magnetic_order": "ferromagnetic"}, "notes_on_the_results": {"notes": ["By Löwdin's projections, Cu's d orbitals hold 9.78 electrons, and dxy + dx²−y² − (dxz + dyz)/2 − dz² is +0.01, with z along the axis of Vzz. These counts move charge from anions to cations, so they compare only between sites with like neighbours, and to about 0.03 electron. A positive imbalance makes Vzz more positive, but uneven p orbitals, which aren't counted, often outweigh it.", "At Ni and Pd, a coarser mesh of k-points may change the gradient by up to a quarter, or by 0.04 × 10²¹ V/m² where it is small."]}, "run_times": {"this_property": ["Our DFT code, r²SCAN single point with electric field gradients, 2 runs (5 atoms, spin-polarised): 71 s (3,072 k-points) and 2.7 min (6,000 k-points) on 16 vCPUs (AMD EPYC).", "Our DFT code, r²SCAN single point (5 atoms, 1,296 k-points, spin-polarised): 46 s on 16 vCPUs (AMD EPYC).", "Together these used 74 vCPU-minutes."]}}